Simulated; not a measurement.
{"formula": "Ag2ZnGeSe4", "space_group": "I-4", "property": "point defect", "of": {"defect": "Sr on Ag's site", "site": ["Ag", "2c", 0, 0.5, 0.25]}, "method": {"name": "r²SCAN supercell at one k-point, searched from several starting structures in PBEsol, corrected for its size, and set against HSE06's band edges", "program": "VASP 6.6.1, with our DFT code for the band edges and the permittivity, and pydefect 0.10.1 for the correction", "known_error": "Twenty donors' levels were 0.15 eV from measured ones on average, but the seven deeper than 0.1 eV were 0.4 off and the worst 1.4; formation energies were 0.5 eV off for Schottky and Frenkel pairs, nearly all in halides, and a like calculation of neutral oxygen vacancies was 0.8 eV off."}, "notes": ["Only the nearest neighbours are listed, so longer bonds may be left out.", "The remaining notes are on the crystal's structure and ground state.", "r²SCAN puts Cu's and Ag's filled d levels too high, so such a compound's gap is typically 0.6 to 1.1 eV too narrow, and can close."], "values": {"host_band_gap_eV": 1.26, "stable_charges": [1, 0], "transition_levels": [{"charges": "+1/0", "above_valence_band_eV": 1.25, "below_conduction_band_eV": 0.01, "kind": "shallow donor"}], "formation_energy_with_fermi_level_at_valence_band_top_eV": {"+1": 0.27, "0": 1.52, "-1": 3.14}, "formation_energy_with_fermi_level_in_mid_gap_eV": 0.9, "growth_for_these_energies": {"favours_the_defect": "most", "chemical_potentials_from_elements_at_0_K_eV": {"Sr": -4.38, "Ag": -0.04}, "in_equilibrium_with": ["elemental Ge", "solid ZnSe from the Materials Project", "solid GeSe₂ from the Materials Project", "solid SrAg₂GeSe₄ from OQMD"]}}, "structure": {"cell": {"a": 6.005, "c": 11.012}, "sites": [["Ag", "2a", 0, 0, 0], ["Ag", "2c", 0, 0.5, 0.25], ["Zn", "2b", 0, 0, 0.5], ["Ge", "2d", 0, 0.5, 0.75], ["Se", "8g", 0.2171, 0.2576, 0.6261]], "relaxed_in": "r²SCAN", "starting_structure": "a guess, made by putting other elements into another crystal's structure, and relaxing or resizing it with learned potentials"}, "ground_state": {"method": "r²SCAN", "program": "our DFT code", "energy_above_hull_meV_per_atom": 0, "magnetic_order": "none"}, "notes_on_the_results": {"notes": ["Charges from +1 to −1 were calculated, in a supercell of 48 atoms whose images lie 11.0 Å apart. There, at one mean-value k-point, away from Γ, VASP relaxed 14 defect structures with PBEsol, and then, with r²SCAN, the best at each charge that the defect held. A relaxation stops, often at its first step in the second functional, once it is predicted to gain under 4 meV more in the first or 8 meV in the second, and that gain is counted. One that runs out of steps may have up to 50 meV left. The size correction (after Kumagai and Oba) uses a static permittivity of 11.1 to 11.2 by axis. Of two sites it is on the one that is lowest at a charge of +1, by 0.33 eV in PBEsol. Its other charges were started only there, and on another site its levels may differ.", "Aligned by the mean electrostatic potential, HSE06's valence-band top lies 0.36 eV below r²SCAN's, and its conduction-band bottom 0.23 eV above r²SCAN's, whose gap is 0.67 eV with the supercell's settings. Unless it is said below, a deep level stays put while those edges move, so its depth changes by that edge's shift.", "The level (+1/0) is shallow: no deeper state of its electron was found by a search that began in PBEsol, and a hydrogen-like model with a calculated band mass of 0.12 free-electron masses binds it by roughly 0.013 eV. No negative state was found to be stable in the gap (though the crossing (+1/−1) lies only 0.18 eV inside the conduction band).", "At a charge of +1, it has 4 Se at 2.96 to 3.01 Å, where Ag had 4 Se at 2.67 Å, and lies 0.4 Å off the site.", "At a charge of −1 it or the atoms near it can rearrange, but the best such structure that was found misses being stable by 0.36 eV where it comes nearest: it has 6 Se at 2.94 to 3.18 Å and 1 Ag at 3.53 Å, where Ag had 4 Se at 2.67 Å, and lies 1.1 Å off the site."]}, "run_times": {"this_property": ["Our DFT code, r²SCAN single point (8 atoms, 4×4×4 k-mesh): 9 s on 4 vCPUs (AMD EPYC).", "Our DFT code, HSE06 single point with band energies (8 atoms, 75 k-points, bands at 2 k-points): 84 s on 16 vCPUs (AMD EPYC).", "Our DFT code, r²SCAN single point with band energies (8 atoms, 5×5×5 k-mesh, bands at 4 k-points): 14 s on 4 vCPUs (AMD EPYC).", "Our DFT code, r²SCAN DFPT Γ-point phonons, permittivity and Born charges with their ground state (8 atoms, 200 k-points, further k-points of its own for the field's response): 1.9 min on 16 vCPUs (AMD EPYC).", "pydefect, finite-size charge corrections, 14 runs: 2 to 3 s each on 4 vCPUs (Intel Xeon), summing to 30 s.", "Its runs, timed or not, include those on the perfect crystal, and any on an element, but not those behind its hull of competing phases."]}}